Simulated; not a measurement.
{"formula": "HfGeTe", "space_group": "P4/nmm", "property": "Seebeck coefficient against doping and temperature", "of": {"carriers": "electrons"}, "method": {"name": "Boltzmann equation at a constant relaxation time, on HSE06's bands with spin–orbit coupling, as our own script fitted them to its levels and r²SCAN's", "program": "The DFT code and BoltzTraP2 26.3.1", "known_error": "In our tests on five undoped semimetals at 300 K, it had the wrong sign in two, and missed the measured coefficients by 8 to 79 μV/K, while it gave another, Fe₂VAl, a false gap of about 1 eV. In later tests with the DFT code on ScAs and WSi₂, whose bands overlap by over 1 eV, it had the right signs, and missed their small coefficients by up to 7 μV/K. Our only test on a doped crystal whose bands overlap by over 0.1 eV in r²SCAN was Cu₃SbSe₄, which is really a semiconductor, and there it missed measured coefficients by up to 370 μV/K. Our checks add no k-points between the lines that a note describes, so a value can occasionally be off by several times what they show, above all where many bands cross near an edge, as in a supercell."}, "notes": ["Each mass is that of one parabolic band with as many electrons and the same conductivity or Seebeck coefficient. Those are of the electrons alone, and count the undoped crystal's own among them.", "The values without an axis are for grains of all orientations side by side.", "While one sign of carrier conducts, the coefficient depends on how the relaxation time changes with energy, and not on its length. The second set of values has scattering in proportion to the density of states, which in doped crystals missed measurements by more, nearly always falling short, and sometimes had the wrong sign. Among undoped semimetals it had the measured sign in CoSi, NbP, NbAs, TaAs and ScAs, but on r²SCAN's bands not in Fe₂VAl.", "The highest power factor is sought among the dopings of 10¹⁷ to 10²¹ per cm³ that give the coefficient the carriers' own sign, and leave the Fermi level within 0.5 eV of the overlap.", "Doping only moves the Fermi level in the static crystal's bands, which is crude at 10²¹ per cm³. Phonon drag and polarons are left out, and whether the crystal can be so doped or so heated isn't calculated."], "caution": "Some of these results are doubtful; see the notes after them.", "structure": {"origin_choice": 2, "cell": {"a": 3.721, "c": 9.908}, "sites": [["Hf", "2c", 0.25, 0.25, 0.214], ["Ge", "2a", 0.75, 0.25, 0], ["Te", "2c", 0.25, 0.25, 0.6526]], "relaxed_in": "r²SCAN+rVV10", "starting_structure": "a calculated one from the Materials Project"}, "values": {"net_doping_per_cm3": [1e+18, 1e+19, 1e+20, 1e+21], "seebeck_coefficient_microvolt_per_K": {"300 K": [-2, -2, -2, 1], "600 K": [-4, -4, -3, 2], "900 K": [-1, -1, -1, 2]}, "seebeck_coefficient_with_scattering_by_density_of_states_microvolt_per_K": {"300 K": [6, 6, 6, 6], "600 K": [11, 11, 11, 12], "900 K": [17, 17, 17, 17]}, "seebeck_coefficient_by_axis_microvolt_per_K": {"a": {"300 K": [-2, -2, -1, 2], "600 K": [-3, -3, -2, 3], "900 K": [0, 0, 0, 3]}, "c": {"300 K": [-12, -12, -12, -10], "600 K": [-22, -22, -22, -19], "900 K": [-28, -28, -29, -27]}}, "conductivity_over_relaxation_time_1e18_per_ohm_m_s": {"300 K": [270, 270, 270, 270], "600 K": [260, 260, 260, 260], "900 K": [260, 260, 260, 260]}, "conductivity_over_relaxation_time_by_axis_1e18_per_ohm_m_s": {"a": {"300 K": [380, 380, 380, 380], "600 K": [380, 380, 380, 380], "900 K": [370, 370, 370, 370]}, "c": {"300 K": [33, 33, 34, 40], "600 K": [33, 33, 34, 40], "900 K": [34, 34, 34, 40]}}, "undoped_seebeck_coefficient_microvolt_per_K": {"300 K": -2, "600 K": -4, "900 K": -1}, "undoped_seebeck_coefficient_with_scattering_by_density_of_states_microvolt_per_K": {"300 K": 6, "600 K": 11, "900 K": 17}, "undoped_seebeck_coefficient_by_axis_microvolt_per_K": {"a": {"300 K": -2, "600 K": -3, "900 K": 0}, "c": {"300 K": -12, "600 K": -22, "900 K": -28}}, "undoped_conductivity_over_relaxation_time_1e18_per_ohm_m_s": {"300 K": 270, "600 K": 260, "900 K": 260}, "undoped_conductivity_over_relaxation_time_by_axis_1e18_per_ohm_m_s": {"a": {"300 K": 380, "600 K": 380, "900 K": 370}, "c": {"300 K": 33, "600 K": 33, "900 K": 34}}, "undoped_carriers_of_each_sign_per_cm3": {"300 K": 7e+20, "600 K": 7.2e+20, "900 K": 7.7e+20}, "fermi_level_above_the_conduction_band_bottom_eV": {"300 K": [0.28, 0.28, 0.29, 0.41], "600 K": [0.28, 0.28, 0.29, 0.41], "900 K": [0.27, 0.27, 0.29, 0.4]}, "conductivity_mass_in_electron_masses": {"300 K": [0.16, 0.16, 0.17, 0.24], "600 K": [0.17, 0.17, 0.18, 0.25], "900 K": [0.19, 0.2, 0.2, 0.26]}, "seebeck_mass_in_electron_masses": {"300 K": [0.59, 0.59, 0.57, 0.47], "600 K": [0.68, 0.68, 0.66, 0.55], "900 K": [0.71, 0.71, 0.7, 0.62]}, "highest_power_factor_over_relaxation_time_1e10_W_per_m_K2_s": {"300 K": null, "600 K": null, "900 K": null}, "doping_at_that_power_factor_per_cm3": {"300 K": null, "600 K": null, "900 K": null}, "seebeck_coefficient_at_that_power_factor_microvolt_per_K": {"300 K": null, "600 K": null, "900 K": null}, "overlap_of_these_bands_eV": 0.67}, "ground_state": {"method": "r²SCAN+rVV10", "program": "dft", "energy_above_hull_meV_per_atom": 0, "magnetic_order": "none"}, "notes_on_the_results": {"notes": ["The bands are r²SCAN's, corrected by a fit to HSE06's own levels at 40 k-points. Near the edges the fit misses a point that is left out of it by about 3 meV, on average.", "The bands have an overlap of 0.67 eV. A narrow gap or an overlap can change much with the method, and these results with it.", "Within 0.3 eV of their bottom, the conduction bands have minima at a point near k = (0.48, 0, 0.5) (4 valleys), at a point near k = (0.4, 0, 0.5) (4 valleys, 0.02 eV higher) and at a point near k = (0.43, 0.05, 0.03) (8 valleys, 0.12 eV higher). Here k is in the reciprocal axes of the conventional cell. Valleys with a barrier of under 15 meV between them count as one. Where two bands cross, the interpolation can make the crossing look like a valley.", "The sums count the calculated bands' states within 1.2 eV of the band edges, with BoltzTraP2's limit on the Fermi function's argument (fd._FD_XMAX) set to 60. For the second set, our script finds the mean squared velocity at each energy in bins of 0.005 meV, on up to eight randomly shifted k-meshes.", "BoltzTraP2 interpolated the bands from 1,499 k-points that symmetry leaves distinct, and misses further points near the edges by about 3 meV. The crystal's lattice planes lie up to 9.9 Å apart, so each k-point near a band edge was put on a line of 12 across the zone, at right angles to those planes. As a check, the sums were repeated with lines of half as many, and with a Fourier series that is smoother from one line to the next, and on a coarser mesh of the interpolated bands, each time with other random shifts. That changes the given tables of Seebeck coefficients and conductivities by 2% or less, with a coefficient's size taken as at least 86 μV/K and at most 500. Any that it changes by over 5%, or doesn't give, is null, as is an axis's coefficient wherever its conductivity is. So is any mass or power factor that rests on one, or itself changes by over 10%, or whose best doping isn't settled.", "If the real crystal has a gap, even HSE06 may leave it too narrow or closed, since the structure was relaxed without one, which can move the bonds that set it.", "The undoped crystal's own electrons and holes change the coefficient by 10 μV/K or more up to 10²¹ per cm³ at 300 K, up to 10²¹ at 600 K and up to 10²¹ at 900 K, and the second set's often at heavier doping and lower temperature too. Those values, of which some even have their sign reversed, hang on the overlap, and on giving electrons and holes the same relaxation time.", "The undoped values hang on the overlap, and the coefficient above all on the assumption that electrons and holes have the same relaxation time. At 300, 600 and 900 K the two sets disagree even in its sign, so the bands alone don't settle it."]}, "run_times": {"this_property": ["r²SCAN single point, 2 runs (6 atoms): 7 s (72 k-points) and 16 s (845 k-points) on 4 vCPUs (AMD EPYC).", "r²SCAN single point with band energies, 3 runs (6 atoms, 324 k-points): from 10 s (bands at 32 k-points) to 15 s (bands at 164 k-points) on 4 vCPUs (AMD EPYC), summing to 36 s.", "r²SCAN single point with band energies (6 atoms, 324 k-points, bands at 495 k-points): 10 s on 16 vCPUs (AMD EPYC).", "r²SCAN+SOC single point with band energies, 8 runs (6 atoms, 384 k-points): from 10 s (bands at 13 k-points) to 28 s (bands at 130 k-points) on 16 vCPUs (AMD EPYC), summing to 2.7 min.", "Gaussian-process model of a hybrid's correction to the bands, 3 runs: 2 s each on 4 vCPUs (AMD EPYC), summing to 6 s.", "HSE06+SOC single point with band energies, 2 runs (6 atoms, 36 k-points, light settings): 50 s (bands at 12 k-points) and 55 s (bands at 18 k-points) on 16 vCPUs (AMD EPYC).", "r²SCAN+SOC single point with band energies, 7 runs (6 atoms, 384 k-points): from 41 s (bands at 122 k-points) to 51 s (bands at 123 k-points) on 16 vCPUs (Intel Xeon), summing to 5.4 min.", "BoltzTraP2, band interpolation and Boltzmann transport, 4 runs (6 atoms, 7 bands): from 33 s to 91 s (both of those: 1,499 irreducible k-points) on 4 vCPUs (AMD EPYC), summing to 4.1 min.", "BoltzTraP2, band interpolation and search for valleys (6 atoms, 7 bands, 647 irreducible k-points): 20 s on 4 vCPUs (AMD EPYC).", "Together these used 3.0 vCPU-hours."]}}